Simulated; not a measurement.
{"formula": "K4LaPu3O12", "space_group": "I4/mmm", "property": "refractive index and optical absorption", "method": {"name": "r²SCAN by independent particles, moved to HSE06's gap, without excitons, local fields, phonons or spin–orbit coupling", "program": "dft", "known_error": "In our test on PbTe, whose gap spin–orbit coupling nearly closes, this method falsely made it a solar cell of 28% efficiency."}, "notes": ["Spin–orbit coupling, which is left out, splits a partly filled f shell, and may change the gap and this spectrum markedly.", "The onsets share the error of HSE06's gap. We have no test on such magnets, and in our tests on four magnetic dioxides of actinides HSE06 missed the measured gap by 0.3 eV on average.", "Coordinates of k are in the reciprocal axes of the conventional cell.", "The remaining notes are on the crystal's structure and ground state.", "A partly filled 5f shell has several states in r²SCAN, and a calculation can end in one that is up to 0.1 eV per atom above the lowest, with another gap and another ranking of the magnetic orders. An order of the 5f electrons can distort a crystal far more here than it really does: in our tests it strained a cubic one by 3.5%.", "r²SCAN puts the filled 5f levels of plutonium too high and the empty ones too low, so the real gap may be much wider than r²SCAN's, as it was by 1.5 to 2 eV in our tests of three dioxides.", "The ground state's two gaps alone don't show whether spin–orbit coupling has inverted the bands.", "With spin–orbit coupling a gap in r²SCAN is usually too narrow, unless the bands are inverted, so it needn't be nearer the real one than the gap without.", "r²SCAN can choose the wrong magnetic order, or give one to a crystal that really has none."], "caution": "Some of these results are doubtful; see the notes after them.", "values": {"refractive_index_at_long_wavelengths": 2.12, "electronic_permittivity": 4.49, "refractive_index_at_589_nm": 2.27, "refractive_index_at_589_nm_by_polarisation": {"across c": 2.28, "along c": 2.27}, "birefringence_at_long_wavelengths": 0.03, "birefringence_at_589_nm": 0.006, "abbe_number": null, "onset_of_direct_absorption_at_1_per_μm_eV": 2.58, "onset_above_band_gap_eV": 0.47, "onset_of_direct_absorption_at_10_per_μm_eV": 2.7, "direct_absorption_at_589_nm_per_μm": 0, "efficiency_of_an_ideal_solar_cell_0.5_μm_thick_by_direct_absorption_percent": 8.6}, "structure": {"cell": {"a": 8.656, "c": 8.65}, "sites": [["K", "8f", 0.25, 0.25, 0.25], ["La", "2a", 0, 0, 0], ["Pu", "2b", 0, 0, 0.5], ["Pu", "4c", 0, 0.5, 0], ["O", "4d", 0, 0.5, 0.25], ["O", "4e", 0, 0, 0.2704], ["O", "8i", 0.2732, 0, 0], ["O", "8j", 0.2669, 0.5, 0]], "relaxed_in": "r²SCAN", "starting_structure": "a calculated one from the Alexandria database"}, "ground_state": {"method": "r²SCAN", "program": "dft", "energy_above_hull_meV_per_atom": 37, "magnetic_order": "ferrimagnetic"}, "notes_on_the_results": {"notes": ["Spin–orbit coupling takes much of r²SCAN's gap, so this spectrum, which lacks it, may be far from the real one.", "Every transition is moved up by 1.99 eV, which makes the least direct gap 2.58 eV, as in HSE06. The band gap in HSE06 is 2.12 eV, and without phonons nothing is absorbed between the two. The calculated cell is nearly 4 copies of a smaller one, whose bands it folds together, so the least direct gap here may be an indirect gap of that smaller cell.", "The transition across r²SCAN's least direct gap, at the zone-boundary point k = (0.5, 0.5, 0) in this cell's folded zone, is weak: its Kane energy 2|p|²/m is 0.09 eV, as a mean over polarisations (0.14 across c and 0.00 along c). No transition at that point up to 3.0 eV higher has a mean Kane energy of 1 eV.", "Some polarisation reaches 1 per μm at 2.58 eV, and at 2.74 eV all of them do, a spread of 0.16 eV. By axis, it is first reached at 2.58 eV across c and 2.74 eV along c.", "Up to 10 eV, the mean ε₂, smoothed by 0.1 eV, has peaks of 2.8 at 3.2 eV, 3.3 at 4.6 eV, 5.5 at 7.4 eV and 3.9 at 8.5 eV.", "The mean index rises by 0.3218 from 656 to 486 nm, for an Abbe number of 4.0, which doesn't count, since the crystal absorbs at or near those wavelengths.", "Sunlight (AM1.5G) offers 12.2 mA/cm² above the band gap of 2.12 eV, of which a film 500 nm thick on a mirror, with no reflection at its front, absorbs 5.2 by direct transitions. With only the radiative loss of a perfect absorber with that gap, a film's efficiency would be 8.6%. That is as uncertain as the absorption near the edge.", "The shift exceeds the gap that it corrects, so the strength of the absorption near the edge is uncertain. Where that absorption is strong, the index is uncertain too, even at long wavelengths. In a magnet one shift for all transitions is crude, and those within an ion's own shell, which colour many such crystals, are missing. With Pu, spin–orbit coupling could lower the edge by anything from almost nothing to about 1.2 eV, and no value from this spectrum is corrected for that. If p, d or f levels of Pu form a band edge, spin–orbit coupling mixes them, which can brighten a weak or forbidden transition, though not one that parity forbids, and can shrink the spread between polarisations. r²SCAN misplaces the f levels of La and Pu, so the transitions from or to them are unreliable.", "The remaining notes are on the crystal's structure and ground state.", "The crystal's relaxation began in space group Im-3m with 20 atoms in the primitive cell, and didn't keep that symmetry.", "The ground state's moments on plutonium are the spins alone, without the orbital moments that spin–orbit coupling brings. The real moments on plutonium, and their order, may be quite different, or they may vanish."]}, "run_times": {"this_property": ["HSE06 single point with band energies, 2 runs (20 atoms, 3×3×3 k-mesh, bands at 4 k-points, spin-polarised): 3.8 to 4.7 min each on 16 vCPUs (Intel Xeon).", "PBEsol+U single point, 2 runs (20 atoms, 2×2×2 k-mesh, spin-polarised): 15 to 25 s each on 4 vCPUs (Intel Xeon).", "PBEsol+U search for the lowest filling of the orbitals (20 atoms, 2×2×2 k-mesh, spin-polarised, light settings): 1.8 min on 4 vCPUs (Intel Xeon).", "r²SCAN single point with independent-particle optics (20 atoms, 108 k-points, 115 empty bands, k·p interpolation between the k-points, spin-polarised): 23 min on 4 vCPUs (Intel Xeon).", "r²SCAN single point with independent-particle optics (20 atoms, 108 k-points, 1 k-point for the optics, 75 empty bands, spin-polarised): 45 s on 16 vCPUs (Intel Xeon).", "Together these used 4.2 vCPU-hours."]}}